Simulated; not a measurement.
{"formula": "Ba7SnBi2O2", "space_group": "I4/mmm", "property": "surface energy and work function", "of": {"face": "(1 0 3)", "terminations": ["Sn, with Ba at 0.45 Å beneath it as cut", "Ba, with BaO at 0.56 Å beneath it as cut"]}, "method": {"name": "r²SCAN+rVV10 on a slab", "program": "dft", "known_error": "In our r²SCAN tests, work functions were 0.2 eV too low on average and up to 0.7 (37 faces of 16 crystals), and five elements' mean surface energies within 21% of measurement; compounds' are untested."}, "notes": ["The surface stress is rough: in our test on one face of a metal, it went from 0.8 to 1.9 N/m with the mesh and the thickness.", "The slab's two sides differ, so its energy and stress are their means, and any pair of numbers is in the order of the terminations.", "The slab is bare and stoichiometric. A learned potential (PET-OMat) chose its cut and starting positions, from which r²SCAN+rVV10 relaxed it, with its middle held. A reconstruction may have been missed, and no other thickness was tried.", "The values leave out spin–orbit coupling.", "The remaining notes are on the crystal's structure and ground state.", "Without spin–orbit coupling, the gap in r²SCAN+rVV10 of a compound of Pb, Bi or Po can be far wider than the real one, as it is in PbTe and Bi₂Te₃."], "structure": {"cell": {"a": 5.357, "c": 29.175}, "sites": [["Ba", "2a", 0, 0, 0], ["Ba", "4e", 0, 0, 0.1987], ["Ba", "8g", 0, 0.5, 0.0937], ["Sn", "2b", 0, 0, 0.5], ["Bi", "4e", 0, 0, 0.3204], ["O", "4e", 0, 0, 0.0955]], "relaxed_in": "r²SCAN+rVV10", "starting_structure": "a calculated one from the Alexandria database", "slab": {"atoms": 36, "thickness_A": 14.1, "surface_cell": {"a": 5.36, "b": 16.87, "gamma": 99.1}}}, "values": {"mean_surface_energy_J_per_m2": 0.77, "work_function_eV": [2.38, 1.91], "mean_tensile_surface_stress_averaged_over_directions_N_per_m": 0.3, "outer_atoms_move_out_from_slab_middle_A": [{"Sn": -0.51}, {"Ba": -0.54}]}, "ground_state": {"method": "r²SCAN+rVV10", "program": "dft", "energy_above_hull_meV_per_atom": 6, "magnetic_order": "none"}, "notes_on_the_results": {"notes": ["The cut breaks 6.7 Ba–Bi (3.67 to 3.83 Å), 6.7 Ba–Sn (3.79 to 3.83 Å) and 4.5 Ba–O (2.68 to 3.01 Å) bonds per nm², for the two new faces together.", "Another cut of this face gives 0.73 J/m²."]}, "run_times": {"this_property": ["The learned potential PET-OMat, first guess at the structure, which DFT may not use (12 atoms): 10 s on 4 vCPUs (AMD EPYC).", "The learned potential PET-OMat, screening and relaxations of candidate slabs, 3 runs (at most 112 atoms): from 94 s (1 face) to 5.5 min (14 faces) on 16 vCPUs, summing to 9.5 min.", "r²SCAN+rVV10 relaxation in a fixed cell, 6 runs (cell with vacuum): from 8 s (12 atoms, 49 k-points, 5 steps) to 3.6 min (72 atoms, 12 k-points, 8 steps) on 16 vCPUs (AMD EPYC), summing to 12 min.", "r²SCAN+rVV10 single point, 12 runs: from 9 s (12 atoms, 121 k-points, cell with vacuum) to 3.3 min (72 atoms, 24 k-points, cell with vacuum) on 16 vCPUs (AMD EPYC), summing to 16 min.", "r²SCAN+rVV10 single point with band energies, 2 runs (cell with vacuum): 21 s (12 atoms, 121 k-points, bands at 17 k-points) and 7.0 min (48 atoms, 24 k-points, bands at 14 k-points) on 16 vCPUs (Intel Xeon).", "Together these used 12 vCPU-hours.", "These runs were for 6 cuts of its faces together."]}}